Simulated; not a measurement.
{"formula": "RhBrCl2", "space_group": "C2/m", "property": "band gap", "method": {"name": "HSE06, without phonons or spin–orbit coupling, but for the values that name the coupling", "program": "dft", "known_error": "In our tests on 13 compounds of Ru, Rh or Os without moments, to which it gave under 2.3 eV, HSE06's gap was always wider than the measured one, by 0.35 eV on average."}, "notes": ["If this gap lies between the filled and the empty d levels of Rh, excitations within that shell can absorb light far below it.", "HSE06's band edges were sought on its k-mesh, at points where the ground state's bands lie at or near their edges, and where its own levels pointed to a narrower gap. So a place that symmetry doesn't fix is usually taken from those bands, and is only rough.", "Coordinates of k are in the reciprocal axes of the conventional cell."], "values": {"band_gap_eV": 2.69, "gap_type": "indirect", "valence_top_at": "zone-boundary point k = (0, 1, 0)", "conduction_bottom_at": "near k = (0.18, 1, 0.35)", "least_direct_gap_eV": 2.8, "least_direct_gap_at": "zone-boundary point k = (0, 1, 0)", "band_gap_with_spin_orbit_eV": 2.68}, "structure": {"cell": {"a": 6.004, "b": 10.67, "c": 6.044, "beta": 107.22}, "sites": [["Rh", "4g", 0, 0.1691, 0], ["Br", "4i", 0.2287, 0, 0.2425], ["Cl", "8j", 0.2451, 0.3232, 0.2282]], "relaxed_in": "r²SCAN+rVV10", "starting_structure": "a calculated one from the Open Quantum Materials Database"}, "ground_state": {"method": "r²SCAN+rVV10", "program": "dft", "energy_above_hull_meV_per_atom": 1, "band_gap_eV": 1.52, "magnetic_order": "none"}, "notes_on_the_results": {"notes": ["The gap with spin–orbit coupling is HSE06's, less the 0.01 eV that the coupling takes from the gap in r²SCAN on this structure."]}, "run_times": {"this_property": ["HSE06 single point with band energies (8 atoms, 4×4×4 k-mesh, bands at 2 k-points): 33 s on 16 vCPUs (Intel Xeon).", "r²SCAN single point, 2 runs (8 atoms): 8 s (60 k-points) and 16 s (6×6×6 k-mesh) on 4 vCPUs (Intel Xeon).", "r²SCAN single point with band energies, 2 runs (8 atoms, 60 k-points): 6 s (bands at 16 k-points) and 12 s (bands at 95 k-points) on 4 vCPUs (Intel Xeon).", "r²SCAN+SOC single point with band energies (8 atoms, 60 k-points, with a search for the band edges over many further k-points): 24 s on 16 vCPUs (Intel Xeon).", "Together these used 18 vCPU-minutes.", "Of these, the runs added for a study of the band edges with spin–orbit coupling (methods run: r²SCAN, r²SCAN+SOC) used 9.2 vCPU-minutes.", "A calculation may also rest on runs that weren't added for it."]}}